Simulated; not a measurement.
{"formula": "NbO2", "space_group": "I4_1/a", "property": "relaxed structure and ground state", "method": {"name": "r²SCAN", "program": "VASP 6.6.1", "in_general": "The crystal is relaxed with density functional theory in VASP, a plane-wave PAW code, using r²SCAN, a meta-GGA functional, with spin. DFT starts from a learned potential's guess (PET-MAD or PET-OMat) where that lies near the starting structure, and from the starting structure too where the guess goes far. A few collinear magnetic orders are tried wherever a moment survives, and the relaxation keeps the starting symmetry unless such an order lowers it. All this is at 0 K, for perfectly ordered crystals, without zero-point energy, spin–orbit coupling, a Hubbard U or long-range dispersion forces. VASP gives the energies, forces and stresses, and our own optimiser moves the atoms and the cell, with the stress corrected for the finite cutoff."}, "values": {"volume_Å3_per_atom": 11.76, "density_g_per_cm3": 5.88, "formation_energy_eV_per_atom": -2.801, "cohesive_energy_eV_per_atom": 6.81, "band_gap_eV": 0.7, "least_direct_gap_eV": 0.79, "magnetic_order": "none"}, "structure": {"origin_choice": 2, "cell": {"a": 13.728, "c": 5.992}, "sites": [["Nb", "16f", 0.114, 0.1245, 0.4736], ["Nb", "16f", 0.1251, 0.3846, 0.2206], ["O", "16f", 0.0127, 0.3743, -0.0101], ["O", "16f", 0.0259, 0.3757, 0.5031], ["O", "16f", 0.125, 0.0239, 0.7486], ["O", "16f", 0.1251, 0.0129, 0.2575]], "relaxed_in": "r²SCAN", "starting_structure": "a measured one from the Crystallography Open Database", "before_relaxation": {"space_group": "I4_1/a", "origin_choice": 2, "cell": {"a": 13.7, "c": 5.987}, "sites": [["Nb", "16f", 0.118, 0.125, 0.483], ["Nb", "16f", 0.125, 0.383, 0.234], ["O", "16f", 0.014, 0.37, 0.001], ["O", "16f", 0.029, 0.375, 0.501], ["O", "16f", 0.124, 0.03, 0.743], ["O", "16f", 0.132, 0.016, 0.253]]}}, "measured": ["Measured at an unlisted temperature: a = 13.700 Å and c = 5.987 Å (Arkiv foer Kemi 19, 435, 1962; COD 1538349). The relaxed volume is 0.5% larger. In the measured cell, the relaxed fractional coordinates put every atom within 0.11 Å of its measured place."], "notes_on_the_results": {"notes": ["Relaxed NbO₂: space group I4_1/a, 48 atoms in the primitive cell, 11.76 Å³ per atom, 5.88 g/cm³", "Neighbours: Nb1 has 6 O at 1.93 to 2.16 Å and 1 Nb at 2.68 Å [NbO₆ octahedron, uneven bonds, angles 80 to 100°]. Nb2 has 6 O at 1.92 to 2.18 Å and 1 Nb at 2.68 Å [NbO₆ octahedron, uneven bonds, angles 78 to 98°]. O1 has 3 Nb (1 at 2.01, 1 at 2.04 and 1 at 2.08 Å). O2 has 3 Nb (1 at 1.93, 1 at 2.14 and 1 at 2.18 Å). O3 has 3 Nb (1 at 1.92, 1 at 2.16 and 1 at 2.18 Å). O4 has 3 Nb (1 at 2.01, 1 at 2.05 and 1 at 2.06 Å).", "Formation energy: −2.801 eV per atom, from bcc Nb (space group Im-3m) and O₂ molecules.", "Cohesive energy: 6.81 eV per atom, from free atoms. The elements' own are Nb 6.40, O 2.81. These all leave out spin–orbit coupling, which usually lowers a free atom's energy more than a bound one's, and so would probably lower the crystal's cohesive energy by up to about 0.03 eV per atom.", "Magnetism: no moments. No lower state came from starting with parallel or opposed spins.", "Band gap (r²SCAN): 0.70 eV, indirect, from a point near k = (0, 0, 0.52) to Γ. The least direct gap is 0.79 eV, at Γ. Here k is in the reciprocal axes of the conventional cell."]}, "run_times": {"this_calculation": ["The learned potential PET-MAD, first guess at the structure, which DFT may not use (48 atoms): 16 s on 4 vCPUs (Intel Xeon).", "VASP, r²SCAN single point, 4 runs (48 atoms): from 6.8 min (3×3×3 k-mesh, spin-polarised, light settings) to 18 min (96 k-points) on 16 vCPUs, summing to 46 min.", "VASP, r²SCAN single point (48 atoms, 24 k-points, light settings): 21 min on 4 vCPUs (AMD EPYC).", "The learned potential PET-OMat, finite-difference Hessian to precondition DFT's relaxation (48 atoms): 13 s on 4 vCPUs (Intel Xeon).", "VASP, r²SCAN relaxation (48 atoms, 24 k-points, 4 steps): 59 min on 16 vCPUs (Intel Xeon).", "VASP, r²SCAN single point with band energies (48 atoms, 45 k-points, bands at 44 k-points): 71 min on 16 vCPUs (AMD EPYC).", "Together these used 49 vCPU-hours."]}}